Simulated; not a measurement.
{"formula": "Ga2O3", "space_group": "Cmc2_1", "property": "band gap", "method": {"name": "HSE06, without phonons or spin–orbit coupling, but for the values that name the coupling", "program": "dft", "known_error": "In our tests on crystals other than halides to which it gave 4 to 6 eV, HSE06 missed 14 measured band gaps by 0.4 eV on average, nearly always too narrow, and 28 edges of absorption by as much, either way."}, "caution": "The crystal's structure or ground state is in some doubt; see the notes after the results.", "values": {"band_gap_eV": 4.35, "gap_type": "direct", "valence_top_at": "Γ", "conduction_bottom_at": "Γ", "least_direct_gap_eV": 4.35, "band_gap_with_spin_orbit_eV": 4.35}, "measured": ["Measured on Ga2O3 (phase not stated): band gap 4.8 eV (native surface oxide on Ga).", "Measured on Ga2O3 (monoclinic beta, C2/m): band gap 4.56 eV (ceramic, UV-vis absorption).", "Measured on Ga2O3 (monoclinic, C2/m): band gap 4.9 eV.", "Measured on Ga2O3 (β, C2/m): smallest direct gap 4.9 eV (ARPES)."], "structure": {"cell": {"a": 9.959, "b": 5.671, "c": 5.073}, "sites": [["Ga", "8b", 0.1636, 0.1654, 0], ["O", "4a", 0, 0.2419, 0.103], ["O", "8b", 0.2132, 0.1251, 0.6508]], "relaxed_in": "r²SCAN", "starting_structure": "a calculated one from the Alexandria database"}, "ground_state": {"method": "r²SCAN", "program": "dft", "energy_above_hull_meV_per_atom": 98, "band_gap_eV": 3.18, "magnetic_order": "none"}, "notes_on_the_results": {"notes": ["Spin–orbit coupling doesn't change the gap in r²SCAN on this structure, and so is taken not to change HSE06's.", "The remaining notes are on the crystal's structure and ground state.", "The crystal lies 98 meV per atom above another structure of this formula, a measured one (COD 2004987) in space group C2/m."]}, "run_times": {"this_property": ["HSE06 single point with band energies (10 atoms, 36 k-points, bands at 3 k-points): 6 s on 16 vCPUs (AMD EPYC).", "r²SCAN+SOC single point with band energies (10 atoms, 72 k-points, with a search for the band edges over many further k-points): 26 s on 16 vCPUs (Intel Xeon).", "Together these used 8.5 vCPU-minutes.", "Of these, the runs added for a study of the band edges with spin–orbit coupling (methods run: r²SCAN+SOC) used 6.9 vCPU-minutes.", "A calculation may also rest on runs that weren't added for it."]}}